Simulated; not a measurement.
{"formula": "BaMgAu2Ga", "space_group": "I-4m2", "property": "Mössbauer parameters", "of": {"nucleus": "197Au"}, "method": {"name": "r²SCAN", "program": "dft", "known_error": "Those of linear gold(I) were 11 to 38% too small, and those of square-planar gold(III) up to 1.9 mm/s off, most of all where the measured one is near zero."}, "notes": ["Spin–orbit coupling is left out, which can move the gradients at and beside Au. In our tests it moved some heavy elements' by next to nothing, and Bi's in Bi₂Se₃ by over half.", "The line was fitted to shifts from −1.47 to +2.45 mm/s, so one outside that range may be further off."], "values": {"sites": {"Au": {"isomer_shift_mm_per_s": null, "quadrupole_splitting_mm_per_s": 1.98, "Vzz_1e21_V_per_m2": 18.6, "asymmetry": 0.16, "Vzz_axis": "at right angles to c"}}}, "structure": {"cell": {"a": 4.454, "c": 12.108}, "sites": [["Ba", "2a", 0, 0, 0], ["Mg", "2c", 0, 0.5, 0.25], ["Au", "4e", 0, 0, 0.3763], ["Ga", "2d", 0, 0.5, 0.75]], "relaxed_in": "r²SCAN", "starting_structure": "a calculated one from the Alexandria database"}, "ground_state": {"method": "r²SCAN", "program": "dft", "energy_above_hull_meV_per_atom": 47, "magnetic_order": "none"}, "notes_on_the_results": {"notes": ["The parameters are for atoms at rest. Velocities are for the γ ray of 77.3 keV. The splitting has the sign of eQVzz, for the ground level's tabulated quadrupole moment Q of +547 mb (Stone, IAEA, INDC(NDS)-0833, 2021).", "At Au the isomer shift comes out as +5.59 mm/s.", "By Löwdin's projections in the DFT code, Au's d orbitals hold 9.69 electrons, and dxy + dx²−y² − (dxz + dyz)/2 − dz² is −0.02, with z along the axis of Vzz. These counts move charge from anions to cations, so they compare only between sites with like neighbours, and to about 0.03 electron. A positive imbalance makes Vzz more positive, but uneven p orbitals, which aren't counted, often outweigh it.", "The isomer shift is against a source in Pt, from the density at the nucleus by a straight line that is fitted to the measured shifts of 12 sites. It misses those by nearly a fifth of their range, so the shift isn't given as a value."]}, "run_times": {"this_property": ["r²SCAN single point with electric field gradients (5 atoms, 3,888 k-points): 82 s on 4 vCPUs (Intel Xeon).", "r²SCAN single point with electric field gradients on a coarser k-mesh as a check (5 atoms, 1,600 k-points): 33 s on 4 vCPUs (Intel Xeon).", "r²SCAN single point (5 atoms, 800 k-points): 20 s on 4 vCPUs (AMD EPYC).", "Together these used 9.0 vCPU-minutes."]}}